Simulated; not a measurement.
{"step": "CCH2CHCCCHCHC* → CCH2CHCC* + CHCHC*", "face": "Ir(100)", "about": "Part of a network of reactions for the thermal atomic layer deposition of Ir on itself. The slab was cut from the crystal at rev-vdW-DF2's lattice (a = 3.859 Å), and is 7.7 Å thick, with its lowest 60% of atoms held. In rev-vdW-DF2 its surface energy is 22% above that of the lowest face that was tried, (111). In rev-vdW-DF2's tests of this slab with Cl, CO and an adatom, a finer k-mesh than the energies' moved an energy of adsorption by up to 0.009 eV (0.5%), a wider cell (where the site was the same) by 0.02 eV (0.9%), and more held layers by 0.06 eV (3.3%), where the percentages are of those energies' mean size. This face is as it was cut. A real clean Ir(100) takes on a denser, nearly hexagonal top layer, which many adsorbates undo, and which wasn't calculated.", "method": "Plane-wave PAW DFT in our DFT code. rev-vdW-DF2 made the structures and vibrations, from starts that learned potentials proposed, and r²SCAN+rVV10, optB88-vdW and RPBE are single points on those structures. optB88-vdW is close kin to rev-vdW-DF2, so their agreement shows little, and RPBE has no dispersion, so it binds large fragments too weakly. A star marks what is adsorbed. Each fragment is alone in its cell on a clean face, where a film that grows is crowded and rough. Energies are electronic, with no zero-point energy unless they say so. The slab is Ir80, with its lowest 48 atoms held, in a cell of 1.19 nm² by 25 Å, with a dipole correction. Its k-mesh is 2×2 shifted for structures and 3×3 shifted for energies, which are extrapolated from a Gaussian smearing of 0.2 eV. Each energy had a search for lower electronic states. rev-vdW-DF2's also tested for a magnet, and the other methods have spin only where it found one. Wavenumbers are with the slab held still, so by the reduced mass the stretch of a bond to one of its atoms is too low, by up to about half where that atom is much the lighter. Reactants and products are each at their lowest found, and apart, from runs that aren't among those timed here. Atoms count as bonded within 1.22 times the sum of their covalent radii plus 0.1 Å, and hollows of different stacking aren't told apart.", "search": "The learned potential PET-MAD began 18 scans and 40 guesses with the bonds half made, and refined the lowest, which it also tried at 24 other places. Another learned potential climbed from 32 copies of the lowest tops. DFT tried 4 of the lowest paths, and a lower one may exist. Moves between sites and conformers are taken to be faster than the step. One calculator jumped between all these structures, which is the likely cause of any warning on its trajectory's energy.", "known_errors": ["Against 15 barriers of small molecules on Ru, Rh, Ir and NiAl, derived from measurements (three are those of functionals that match molecular beams, one of them RPBE), the mean absolute error was 0.41 eV (46% of the mean size) in rev-vdW-DF2, 0.50 (55%) in r²SCAN+rVV10, 0.35 (39%) in optB88-vdW and 0.16 (18%) in RPBE. On average rev-vdW-DF2 put the 7 from the gas 0.56 eV (77%) too low, the 5 splittings on the surface 0.29 eV (31%) too low and the 3 recombinations 0.28 eV (22%) too high. In rev-vdW-DF2, 29 differences between them of over 0.2 eV (0.87 on average) were 58% off, and 86% had the right sign. So rev-vdW-DF2 missed our pass mark (0.2 eV and 25%, with differences under 50% off and 85% right in sign). RPBE met it. Trends between faces are barely tested. No measured case had a halogen, a precursor or a large ligand, or was on Mo or a silicide.", "A random 162 steps were searched again on PET-MAD alone, about three times as hard and from another seed. In rev-vdW-DF2 its top was over 0.1 eV lower (about 14% of a typical barrier) in 24, and that much higher in 11. Only 10 of the lower ones were converged saddles that lead to the products, and those were at most 0.5 eV lower.", "As a test of the program alone, VASP made r²SCAN+rVV10 single points on the same structures for 1099 steps of smaller fragments without spin. Its barriers differed from our DFT code's by a mean 0.004 eV (0.6% of their mean size), and by at most 0.03."], "outcome": "The top is a saddle that was converged on DFT's forces, with a negative curvature along its mode. DFT relaxations from its two sides gave the structures before and after it. Those could stop at 0.05 eV/Å, so either may be a shelf and no true minimum.", "top_above_the_reactants_eV": {"rev-vdW-DF2": 1.76, "r²SCAN+rVV10": 1.87, "optB88-vdW": 1.69, "RPBE": 1.68, "range": "0.19 eV, 11% of their mean size (0.18 eV without RPBE)"}, "reaction_energy_eV": {"rev-vdW-DF2": 0.36, "r²SCAN+rVV10": 0.31, "optB88-vdW": 0.35, "RPBE": 0.29, "range": "0.07 eV, 21% of their mean size (0.05 eV without RPBE)", "signs": "agree"}, "rates": {"about": "By transition-state theory, at kT/h over the highest in free energy of the top and the two sides, with no tunnelling, diffusion or count of equivalent paths. Where two fragments meet, a constant is per site, and is to be multiplied by both coverages. The adsorbate's atoms vibrate harmonically on a rigid slab, with imaginary modes and those under 50 cm⁻¹ raised to that, which understates the entropy of what is loosely bound.", "°C": [200, 300, 400], "forward": {"rev-vdW-DF2_zero_point_change_to_the_top_eV": -0.09, "rev-vdW-DF2_prefactor_over_the_top_at_300_°C_per_s": "1.7e+13", "log10_rate_constant_per_s": {"rev-vdW-DF2": [-4.6, -1.4, 0.8], "r²SCAN+rVV10": [-5.9, -2.5, -0.1], "optB88-vdW": [-3.9, -0.8, 1.3], "RPBE": [-3.9, -0.8, 1.4], "range": [2.0, 1.7, 1.5], "range_without_RPBE": [2.0, 1.7, 1.4]}}, "backward": {"rev-vdW-DF2_zero_point_change_to_the_top_eV": -0.03, "rev-vdW-DF2_prefactor_over_the_top_at_300_°C_per_s": "8.9e+12", "log10_rate_constant_per_s": {"rev-vdW-DF2": [-1.6, 0.9, 2.8], "r²SCAN+rVV10": [-3.4, -0.5, 1.5], "optB88-vdW": [-1.0, 1.5, 3.2], "RPBE": [-1.6, 1.0, 2.8], "range": [2.4, 2.0, 1.7], "range_without_RPBE": [2.4, 2.0, 1.7]}}}, "in_rev-vdW-DF2": {"apart": {"CCH2CHCCCHCHC*": "C to 2 Ir (×4); C to 1 Ir (×3)", "CHCHC*": "C to 2 Ir (×2); C to 1 Ir", "CCH2CHCC*": "C to 2 Ir (×3); C to 1 Ir"}, "along_the_path": {"before": {"eV_against_the_top_on_the_structures_mesh": -1.72, "parting_C4–C6_Å": 1.44, "bonded": "C to 2 Ir (×4); C to 1 Ir (×3)"}, "top": {"eV_against_the_top_on_the_structures_mesh": 0.0, "parting_C4–C6_Å": 2.23, "bonded": "C to 2 Ir (×4); C to 1 Ir (×2)"}, "after": {"eV_against_the_top_on_the_structures_mesh": -0.67, "parting_C4–C6_Å": 2.96, "bonded": "C to 2 Ir (×5); C to 1 Ir (×2)"}}, "at_the_top": {"bonds_to_the_slab_Å": {"C1–Ir(s)": [1.91, 1.97], "C4–Ir(s)": [2.05], "C6–Ir(s)": [1.94, 2.03], "C7–Ir(s)": [2.04, 2.19], "C8–Ir(s)": [2.23], "C13–Ir(s)": [1.92, 1.94]}, "own_bonds_Å": {"C1–C2": 1.43, "C2–C4": 1.38, "C6–C7": 1.41, "C7–C8": 1.42, "C8–C10": 1.53, "C10–C13": 1.49}, "bader_charge_e": -0.97, "bader_charges_e": {"C1": -0.32, "C2": 0.0, "C4": -0.13, "C6": -0.25, "C7": -0.24, "C8": -0.05, "C10": 0.07, "C13": -0.3}, "work_function_eV": {"clean": 5.81, "with_it": 4.75}, "d_band_centre_of_the_bonded_atoms_when_clean_eV": -2.02, "largest_move_of_a_slab_atom_Å": 0.3, "wavenumbers_cm-1": "211i 156 201 228 248 312 343 393 411 437 449 466 495 505 513 586 625 663 681 825 852 886 947 1046 1069 1113 1130 1147 1196 1259 1265 1368 1395 1410 2913 2967 3022 3023 3045", "structure_Å": "C1 0.00 0.00 1.41; C2 0.55 0.69 2.53; H3 0.38 0.33 3.55; C4 1.28 1.82 2.24; H5 1.73 2.42 3.04; C6 -0.11 3.23 1.21; C7 -0.14 4.60 1.53; C8 0.77 5.42 2.26; H9 1.46 4.93 2.96; C10 0.31 6.82 2.66; H11 -0.58 6.76 3.32; H12 1.12 7.33 3.20; C13 0.03 7.54 1.39; Ir(s) -1.41 -0.31 0.15; Ir(s) 1.39 -0.35 0.06; Ir(s) 1.47 2.38 0.28; Ir(s) -1.43 2.40 0.05; Ir(s) -1.46 5.12 0.06; Ir(s) 1.47 5.16 0.16; Ir(s) -1.38 7.84 0.13; Ir(s) 1.39 7.86 0.05"}}, "run_times": ["a search for a fragment's poses with the learned potential PET-MAD (93 atoms): 689 s on 16 vCPUs (AMD EPYC).", "a search for a step's saddles with the learned potential PET-MAD (93 atoms): 1,047 s on 16 vCPUs (Intel Xeon).", "rev-vdW-DF2 search for a saddle and its ends in our DFT code, with the learned potential PET-MAD choosing the steps, 2 runs (93 atoms): 1,055 to 1,568 s each on 16 vCPUs (AMD EPYC, Intel Xeon).", "rev-vdW-DF2 relaxation of a slab in our DFT code (80 atoms): 58 s on 16 vCPUs (Intel Xeon).", "rev-vdW-DF2 single point on a slab in our DFT code, with a search for lower electronic states, 3 runs (80 to 93 atoms): 29 to 641 s each on 16 vCPUs (AMD EPYC, Intel Xeon).", "r²SCAN+rVV10 single point on a slab in our DFT code, with a search for lower electronic states, 2 runs (80 to 93 atoms): 193 to 210 s each on 16 vCPUs (AMD EPYC).", "optB88-vdW single point on a slab in our DFT code, with a search for lower electronic states, 2 runs (80 to 93 atoms): 49 to 146 s each on 16 vCPUs (AMD EPYC, Intel Xeon).", "RPBE single point on a slab in our DFT code, with a search for lower electronic states, 2 runs (80 to 93 atoms): 56 to 65 s each on 16 vCPUs (AMD EPYC).", "searches for saddles and their ends with a learned potential, and not DFT (93 atoms): 24 s on one shared H100.", "rev-vdW-DF2 force constants of an adsorbate by finite differences in our DFT code, 3 runs (93 atoms): 688 to 1,061 s each on 16 vCPUs (AMD EPYC, Intel Xeon)."]}